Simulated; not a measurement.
{"formula": "GeAsP", "space_group": "C2", "property": "dielectric response", "method": {"name": "r²SCAN perturbation theory for the field, and r²SCAN+rVV10 finite displacements for the vibrations, at 0 K", "program": "dft", "known_error": "In our tests against measurements, in r²SCAN, electronic permittivities of main-group and closed-shell compounds were typically 4% too high (65 crystals), and static ones under 20 were 4% off (85, mostly measured at room temperature)."}, "notes": ["The indices and the reflectance, at normal incidence, hold well below the gap and above the vibrations, and the polarisability is by Clausius and Mossotti's relation. A single permittivity is a mean over directions, and the single index and the reflectance follow from the mean electronic permittivity. The principal indices are listed lowest first, and the birefringence is their spread.", "Tensors have x along a and y in the plane of a and b, and a Born tensor is that of the atom at its site's listed position, with a row for each direction of the field.", "The listed frequencies are harmonic, at Γ and transverse, with each degenerate set given once. Stability away from Γ wasn't calculated.", "The static permittivity is for a cell that keeps its shape, so it leaves out any part from a piezoelectric strain.", "The remaining notes are on the crystal's structure and ground state.", "The gap in r²SCAN+rVV10 is typically 20 to 30% too narrow, by our tests."], "values": {"static_permittivity": 9.57, "electronic_permittivity": 8.82, "ionic_permittivity": 0.75, "refractive_index": 2.97, "principal_refractive_indices": [2.834, 3.012, 3.059], "birefringence": 0.225, "reflectance_below_the_gap": 0.246, "electronic_polarisability_Å3_per_formula_unit": 13.1, "static_permittivity_tensor": [[8.21, 0, -0.34], [0, 10.2, 0], [-0.34, 0, 10.3]], "electronic_permittivity_tensor": [[8.03, 0, -0.04], [0, 9.07, 0], [-0.04, 0, 9.36]], "born_charges_e": [{"site": "Ge", "mean": 1.3, "tensor": [[0.07, -0.23, -0.7], [0.11, 2.04, -0.43], [-0.72, 0.39, 1.79]]}, {"site": "As", "mean": -0.42, "tensor": [[0.27, -0.14, 0.22], [0.08, -0.81, 0.2], [0.51, 0.18, -0.71]]}, {"site": "P", "mean": -0.88, "tensor": [[-0.33, 0.21, 0.47], [-0.14, -1.22, 0.15], [0.21, 0.22, -1.08]]}], "infrared_active_frequencies_cm-1": [102, 123, 125, 154, 163, 216, 226, 261, 266, 281, 313, 346, 358, 376, 379], "permittivity_that_each_adds": [0.0, 0.03, 0.01, 0.09, 0.1, 0.03, 0.1, 0.14, 0.02, 0.0, 0.01, 0.12, 0.02, 0.02, 0.07], "other_optical_frequencies_cm-1": [], "highest_polar_longitudinal_frequency_cm-1": 384}, "structure": {"cell": {"a": 12.807, "b": 5.036, "c": 5.041, "beta": 110.36}, "sites": [["Ge", "4c", 0.2499, 0, 0.246], ["As", "4c", 0.1217, 0.6594, 0.2969], ["P", "4c", 0.1329, 0.3314, 0.9783]], "relaxed_in": "r²SCAN+rVV10", "starting_structure": "a calculated one from the Alexandria database"}, "ground_state": {"method": "r²SCAN+rVV10", "program": "dft", "energy_above_hull_meV_per_atom": 60, "magnetic_order": "none"}, "notes_on_the_results": {"notes": ["Light that passes straight through the layers has indices of 3.012 and 3.034, which differ by 0.021.", "For a field straight across the layers the static permittivity is 8.25. Of the 0.75 that the ions add to the mean permittivity, 0.14 comes from the vibration at 261 cm⁻¹ (kinetic energy 54% Ge and 45% As), 0.12 from that at 346 cm⁻¹ (81% P and 19% Ge) and 0.10 from that at 226 cm⁻¹ (63% As and 29% Ge). The polar vibrations' mean frequency, weighted by what each adds and taken over inverse squares, is 219 cm⁻¹. That leaves out those under 125 cm⁻¹, which together add only 0.03.", "The lowest optical vibration's kinetic energy is 59% Ge and 32% As, and the highest one's 72% P and 26% Ge."]}, "run_times": {"this_property": ["r²SCAN+rVV10 finite-difference Γ-point phonons with their ground state (6 atoms, 120 k-points): 76 s on 16 vCPUs (Intel Xeon).", "r²SCAN DFPT permittivity and Born charges with their ground state (6 atoms, 120 k-points, 540-point k-mesh for the density and further k-points of its own for the field's response): 57 s on 16 vCPUs (Intel Xeon).", "Together these used 35 vCPU-minutes."]}}